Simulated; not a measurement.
{"formula": "Li2Mg3TiO6", "space_group": "C2/m", "property": "relaxed structure and formation energy", "method": {"name": "r²SCAN", "program": "dft", "known_error": "On oxides and halides in our tests, it missed measured formation enthalpies by 0.07 eV per atom and volumes by 1% on average. Its competing phases and elements may have used any of our builds. Put on one zero, their energies agreed within 0.13 meV per atom in nine of ten, but about one magnetic run in fifty ended in another state."}, "notes": ["A learned potential took the relaxation's first steps, and DFT finished it. No distortion of lower symmetry was looked for, except any that an order of spins or orbitals brings, so the crystal may be unstable against one.", "The hull is built from a list of measured and predicted phases of these elements, in the same method. Most of those were relaxed by a learned potential and then loosely by DFT, which in a few left the potential's cell as it was.", "In our tests the cohesive energies of 22 transition metals missed by 0.4 eV per atom on average, and a compound carries its elements' errors in proportion.", "A label such as Mg1 counts that element's sites, in the structure's order.", "The formation energy is relative to bcc Li, hcp Mg, ω-Ti (lower in r²SCAN than its usual form) and O₂ molecules.", "Our list of phases has no other structure of this formula, so none was compared.", "In a wide-gap oxide of Ti, V, Nb, Ta, Mo or W, the gap in r²SCAN is typically 0 to 15% below the measured edge of absorption, by our tests."], "structure": {"cell": {"a": 5.117, "b": 8.833, "c": 5.055, "beta": 109.91}, "sites": [["Li", "4g", 0, 0.1644, 0], ["Mg", "2c", 0, 0, 0.5], ["Mg", "4h", 0, 0.328, 0.5], ["Ti", "2b", 0, 0.5, 0], ["O", "4i", 0.2694, 0, 0.2416], ["O", "8j", 0.2407, 0.3427, 0.2519]], "relaxed_in": "r²SCAN", "before_relaxation": {"source": "a calculated one from the Alexandria database", "space_group": "C2/m", "cell": {"a": 5.182, "b": 8.947, "c": 5.11, "beta": 109.99}, "sites": [["Li", "4g", 0, 0.1649, 0], ["Mg", "2c", 0, 0, 0.5], ["Mg", "4h", 0, 0.3283, 0.5], ["Ti", "2b", 0, 0.5, 0], ["O", "4i", 0.2702, 0, 0.2409], ["O", "8j", 0.2405, 0.343, 0.2521]]}}, "values": {"formation_energy_eV_per_atom": -2.901, "energy_above_hull_meV_per_atom": 21, "cohesive_energy_eV_per_atom": 5.4, "band_gap_eV": 3.51, "gap_is_direct": false, "least_direct_gap_eV": 3.63, "density_g_per_cm3": 3.57, "volume_Å3_per_atom": 8.95, "magnetic_order": "none", "dimensions_of_bonding": 3, "is_polar": false, "nearest_neighbours_Å": {"Ti–O": 1.97, "Mg–O": 2.03, "Li–O": 2.09}, "neighbours": {"Li": "6 O (2 at 2.09 and 4 at 2.13 Å) [LiO₆ octahedron, angles 85 to 93°]", "Mg1": "6 O (4 at 2.03 and 2 at 2.20 Å) [MgO₆ octahedron, angles 86 to 94°]", "Mg2": "6 O (2 at 2.04, 2 at 2.09 and 2 at 2.12 Å) [MgO₆ octahedron, angles 84 to 94°]", "Ti": "6 O (2 at 1.97 and 4 at 2.00 Å) [TiO₆ octahedron]", "O1": "1 Ti at 1.97 Å, 2 Li at 2.09 Å and 3 Mg (2 at 2.09 and 1 at 2.20 Å)", "O2": "1 Ti at 2.00 Å, 3 Mg (1 at 2.03, 1 at 2.04 and 1 at 2.12 Å) and 2 Li at 2.13 Å"}, "shortest_distances_of_other_pairs_Å": {"Mg–Mg": 2.9, "Li–Li": 2.9, "Li–Mg": 2.91, "Mg–Ti": 2.92, "Li–Ti": 2.94}, "lowest_mixture_of_other_formulas": [{"formula": "MgO", "space_group": "Fm-3m", "share_of_atoms": 0.5, "formation_energy_eV_per_atom": -2.973, "structure_is_from": "the Materials Project"}, {"formula": "Li2TiO3", "space_group": "C2/c", "share_of_atoms": 0.5, "formation_energy_eV_per_atom": -2.871, "structure_is_from": "the Materials Project"}], "energy_above_that_mixture_meV_per_atom": 21}, "notes_on_the_results": {"notes": ["Through its 6 O, Li shares edges with 3 Li, 6 Mg and 3 Ti, and corners with 6 Mg. Through its 6 O, each Mg shares edges with 4 Li, 6 Mg and 2 Ti, and corners with 4 Li and 2 Ti. Through its 6 O, Ti shares edges with 6 Li and 6 Mg, and corners with 6 Mg.", "No moments survive from a start with parallel spins.", "The band gap is indirect, from Γ to the zone-boundary point k = (0, 1, 0). The least direct gap lies at the zone-boundary point k = (0, 1, 0). Here k is in the reciprocal axes of the conventional cell."]}, "run_times": {"relaxation_and_ground_state": ["The learned potential PET-MAD, first guess at the structure, which DFT may not use (12 atoms): 18 s on 4 vCPUs (Intel Xeon).", "r²SCAN single point, 2 runs (12 atoms): 13 s (100 k-points, spin-polarised) and 16 s (360 k-points) on 4 vCPUs (Intel Xeon).", "r²SCAN relaxation (12 atoms, 100 k-points, 5 steps): 12 s on 4 vCPUs (Intel Xeon).", "r²SCAN single point with band energies, 2 runs (12 atoms, 100 k-points): 8 s (bands at 10 k-points) and 17 s (bands at 150 k-points) on 4 vCPUs (Intel Xeon).", "Together these used 5.6 vCPU-minutes."]}}